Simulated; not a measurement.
{"title": "A matched pair for the selective deposition of Ru: Ru(tmm)(CO)₃, with BuSH as the inhibitor, on Ru(0001) and on Si₂N₂O", "precursor": "Ru(tmm)(CO)₃ [tricarbonyl(trimethylenemethane)ruthenium]", "inhibitor": "BuSH [butanethiol]", "co-reactant": "H₂ [hydrogen]", "series": ["Selective deposition: Ru(tmm)(CO)₃ [tricarbonyl(trimethylenemethane)ruthenium], after BuSH [butanethiol], on two surfaces. The first is bare Ru(0001), and the second is each member in turn"], "method": "Plane-wave PAW DFT, on periodic slabs. Learned potentials quenched any glass and proposed the poses and paths, and r²SCAN+rVV10 refined the lowest, so it gives the structures, bond lengths and charges. The other functionals' energies are single points on those structures, with hybrids only where the slab has a gap. A lower pose or path may exist, and only a few sorts of first reaction were searched. On a layer those were up to three sorts at what is left of the surface, and one attack on the inhibitor.", "known_errors": "Such calculations failed our test of whether they predict a measured selectivity. A kinetic rule, which we fixed beforehand, turned their energies into a call of growth on one surface, on the other, or with no selectivity. It was right for 22 of 50 published cases (44%), where always saying “no selectivity” is right for 25. Of the 25 selective cases it got 6 and had 3 backwards, and it called 9 of the other 25 selective. Where all the functionals agreed it was right for 19 of 38. On 24 further cases it got 11, as does that same guess. This tests the slabs, the energies and that rule together, and says nothing of any one energy's accuracy. The simpler comparisons of rates that are given here weren't tested themselves, and neither they nor the methods' agreement should be read as a forecast of whether or where a film grows. Each surface is one small, ideal patch, which is taken to stay as it is. A rate is that of the most reactive site that was found, however scarce, so a face with few such sites can seem as reactive as one with many. Steps, grain boundaries, dirt, later reactions, the precursor's decomposition in the gas and the growth of nuclei are left out, so a ratio of first steps' rates isn't a film's selectivity. This method's transition states missed our check against measurements: r²SCAN+rVV10 put 18 of 19, mostly of small molecules on silicon and metals, lower against the gas than experiments do, and was off by 0.38 eV on average (76% of their mean size, or 3.7 decades in a rate at 250 °C), and rev-vdW-DF2 by 0.30 eV (59%). A second check judged r²SCAN+rVV10's mean errors by pass marks that we fixed beforehand. Its measurements are mostly of small molecules, and its desorptions mostly of weakly bound ones, near 200 K. The 55 free-energy barriers to desorption from metals were 22% off, mostly too high, which passes, but is no better than guessing one value for all (rev-vdW-DF2 was 30% off, mostly too low, and misses). Without Au and Ag r²SCAN+rVV10's error is 32%, which would miss. The 31 on bare oxides and graphite were 18% off, which passes (rev-vdW-DF2 was 29% off, and misses). The 20 prefactors of desorption were 1.5 decades off, mostly too high, which only just passes, but is no better than guessing one value for all. The 16 free-energy barriers to a first reaction on metals were 26% off, mostly too low, which misses (rev-vdW-DF2 was 26% off, mostly too low, and misses). The 14 free-energy barriers to a layer's decomposition on metals were 51% off, mostly too high, which misses, and is no better than guessing one value for all (rev-vdW-DF2 was 50% off, and misses). The worst was four times too high, in a perfect layer that left its fragments no free site, and 3 more layers gave no value. The 10 chances that a precursor reacts at a collision were 4.2 decades off, too high in 8, which misses, and is no better than guessing one value for all (rev-vdW-DF2 was 4.0 decades off, too high in 8, and misses). About half of those references are our estimates from the dose that saturates a face, whereas the calculation is for its best site. The 12 chances that H₂ or CH₄ reacts at a collision with a metal were 1.6 decades off, too high in 12, which passes (rev-vdW-DF2 was 1.0 decades off, too high in 10, and passes). The 43 full layers' densities were 27% off, which misses. On metals the outcome was right for 42 of 43 molecules that react on heating, and 18 of 27 that leave whole, which misses. Another 5 of its slowest cases hadn't ended. No rate was checked for a precursor of Mo, Ru or Hf, on a native oxide, or for any precursor on a layer. The Si₂N₂O slab isn't in its lowest form. The values here count from the slab as it was prepared, unless they say otherwise.", "definitions": "Energies are electronic ones, in eV, with no zero-point term. A binding energy, a top and a reaction energy count from the surface and the molecule apart, and are negative where they lie lower. A reaction's top is its highest saddle, or what stands in for one, and its products may lie higher still. Its barrier is that top above the whole molecule's bound state, as it's given. No barrier was searched between that state and the gas or a path's start, so the desorption barrier is taken as the binding's size. A reaction's values are those of the site where its path was followed, and its product may lie lower at another. A table of the fastest reaction's rates takes each method's own fastest at each temperature. But on a layer each reaction's way in from the gas was followed too, and gives the top where it's the harder step. A layer's loss counts from the intact layer, with any co-reactant apart. It's that of one of the better-held molecules, so a weaker one may go sooner, and the last ones later. A method that has no value for it is given r²SCAN+rVV10's in the fates. Those and the uptakes are a freshly dosed layer's, before any co-reactant. A star marks what is bound to the surface, and ·H a molecule or ligand that has taken up a hydrogen.", "rates": {"about": "Rates are by transition-state theory, from each named method's energies on r²SCAN+rVV10's structures, with a value for each temperature. The spread is the range of the methods' logarithms. rev-vdW-DF2 and optB88-vdW are close kin, so their agreement shows little. Gases are ideal, with their translation, rigid rotation, symmetry number and spin. Calculated vibrations are r²SCAN+rVV10's harmonic ones, of the whole molecule and of the surface's light atoms that it engages. A small imaginary one counts as real, and any under 50 cm⁻¹ is raised to that. Estimated vibrations come from a rule of ours, which turns a gas's rigid motions into soft vibrations and is fitted to calculated ones, so their prefactors are only typical ones. On 919 calculated states, most of them outside that fit, it misses the free energy's thermal part by 12% on average (about 13-fold in a rate at 280 °C), and by far more with bulky ligands, so it's shifted to match a like calculated state where there is one. For a bulky precursor that is bonded or reacting on an insulator's layer, that shift instead comes from fits of ours to how tightly its structure is held, made on about 4,000 calculated states. With each face left out in turn, they miss those states' thermal part by 5% on average (about threefold in a rate at 250 °C). They're less sure in the most crowded states, and at a top that is no saddle. On a conductor's layer the same fits are used, and are less sure, since they were made on insulators. They're corrected there by half of their mean miss on the clean face, for that precursor or else for others. Every site is taken to cover 0.2 nm², to match the calculated one, to ignore its neighbours and to trap each molecule that strikes it while it's empty. Desorption follows from that by detailed balance. “At once” marks a constant over kT/h, about 10¹³ s⁻¹, where this theory fails and no spread is given. A reaction's rate is how fast an unreacted site is converted for good, if that were its only reaction. A product can fall back until its by-product leaves, or until a further step uses it up, which is assumed to take a second. Only the time that a site spends unreacted is counted, so a rate can exceed that step's. A layer's group that leaves as a molecule counts as lost only once it's in the gas. An H atom that splits off an arriving molecule on a metal is assumed not to return. The rate includes the wait for a molecule, so it can't exceed the collisions, and methods that all reach that limit may still differ on the barrier. Tunnelling, other conformers and a weakly bound molecule's free gliding are left out, so the spread isn't the whole error. These are single steps on an ideal face, and not rates of growth.", "celsius": [150, 250, 350], "pressures_Pa": {"precursor": 10, "inhibitor": 100, "co-reactant": 100}}, "surfaces": {"Ru(0001)": {"is": "bare Ru(0001)", "work_function_eV": {"r²SCAN+rVV10": 5.15}}, "Si₂N₂O": {"is": "amorphous Si₂N₂O with 1.7 NH₂, 3.4 OH and 3.4 NH per nm²", "note": "This is one patch of 1.2 nm² of one glass, whose sites differ from each other and from other patches'. Its top has tetrahedra that share an edge, which may be unusually reactive.", "slab's_band_edges_from_the_vacuum_eV": {"r²SCAN+rVV10": {"highest_filled": -5.58, "lowest_empty": -1.13}, "HSE06-D3(BJ)": {"highest_filled": -6.24, "lowest_empty": -1.03}}}}, "precursor_on_the_clean_surfaces": {"Ru(0001)": {"cell": "1.01 nm², 64 atoms before the gas, 3×3 k-points and 540 eV", "doubts": ["Some of these results are doubtful; see the notes after them."], "whole_molecule": {"held_by": "10 bonds between its C and the face's Ru, 3 bonds between its Ru and the face's Ru and 1 bond between its O and the face's Ru", "shortest_distances_Å": {"its C to the face's Ru": 2.0, "its Ru to the face's Ru": 2.66, "its O to the face's Ru": 2.19}, "its_most_stretched_bond": "Ru–C, by 61%", "bader_charge_of_the_bound_molecule_e": -1.39, "binding_energy_eV": {"r²SCAN+rVV10": -4.17, "rev-vdW-DF2": -3.54, "optB88-vdW": -3.2, "spread": "0.97 eV (23%)"}, "vibrations": "calculated", "desorption": {"log10_prefactor_per_second_at_250_C": 18.9, "log10_rate_constant_per_second": {"r²SCAN+rVV10": [-32.3, -22.5, -15.8], "rev-vdW-DF2": [-24.7, -16.3, -10.7], "optB88-vdW": [-20.7, -13.1, -8.0], "spread": [11.6, 9.4, 7.8]}}}, "fastest_reaction_by_r²SCAN+rVV10_at_250_C": {"equation": "Ru(tmm)(CO)₃ → C₇H₅O₃Ru* + H*, by C–H scission", "doubts": ["Its top is the highest structure on the lowest way through all that DFT's search calculated, and may be no true saddle.", "Some of these results are doubtful; see the notes after them."], "sort": "scission of one of its C–H bonds", "lengths_at_its_top_Å": {"C–H, parting": 1.57}, "bader_charge_of_the_gas's_atoms_at_its_end_e": -1.74, "vibrations": "calculated", "log10_prefactor_per_second_at_250_C": 13.1, "notes_on_the_results": {"doubts": ["An approximate top stands in for its transition state, so its rate is rough."]}}, "other_reactions": [{"equation": "Ru(tmm)(CO)₃ → Ru(tmm)(CO)₂* + CO*", "doubts": ["Some of these results are doubtful; see the notes after them."], "notes_on_the_results": {"doubts": ["At 250 °C its product mostly falls back.", "Its top has no imaginary vibration among the atoms that were moved, so it's very flat, or needs more of the face to move.", "Its reaction energy is that of a lower form of the product, to which no way was calculated."]}}], "notes_on_the_results": {"doubts": ["The bound molecule has a bond far longer than in the gas (Ru–C, by 61%), so it's only loosely called whole. Its binding, and the barriers that count from it, are those of a molecule that has already opened or partly come apart."]}}, "Si₂N₂O": {"cell": "1.18 nm², 115 atoms before the gas, 1×1 k-points and 540 eV", "whole_molecule": {"held_by": "no bond or hydrogen bond, going by distances", "shortest_distances_Å": {"its H to the face's N": 2.39}, "bader_charge_of_the_bound_molecule_e": 0.0, "binding_energy_eV": {"r²SCAN+rVV10": -0.73, "rev-vdW-DF2": -0.64, "optB88-vdW": -0.86, "HSE06-D3(BJ)": -0.79, "ωB97M-V": -0.78, "spread": "0.22 eV (30%)"}, "vibrations": "calculated", "desorption": {"log10_prefactor_per_second_at_250_C": 17.2, "log10_rate_constant_per_second": {"r²SCAN+rVV10": [9.8, 11.2, 12.2], "rev-vdW-DF2": [11.0, 12.2, 13.0], "optB88-vdW": [8.2, 10.0, 11.1], "HSE06-D3(BJ)": [9.1, 10.7, 11.7], "ωB97M-V": [9.3, 10.8, 11.8], "spread": [2.8, 2.2, 1.9]}}}, "fastest_reaction_by_r²SCAN+rVV10_at_250_C": {"equation": "O–H* + Ru(tmm)(CO)₃ → O–Ru(CO)₃(tmm·H)*", "doubts": ["Some of these results are doubtful; see the notes after them."], "sort": "addition of the face's O–H to its tmm ligand and its Ru", "lengths_at_its_top_Å": {"O–H, parting": 0.97, "H–C, forming": 2.19, "Ru–O, forming": 2.67}, "bader_charge_of_the_gas's_atoms_at_its_end_e": 0.63, "vibrations": "calculated", "log10_prefactor_per_second_at_250_C": 12.5, "notes_on_the_results": {"doubts": ["By r²SCAN+rVV10 at 250 °C its product mostly falls back, so its rate rests on the assumed further step, and would be higher if that is quicker.", "Its reaction energy is that of a lower form of the product, to which no way was calculated."]}}, "other_reactions": [{"equation": "N–H* + Ru(tmm)(CO)₃ → N–Ru(CO)₃(tmm·H)*", "notes_on_the_results": {"doubts": ["At 250 °C its product mostly falls back.", "A path with a saddle 0.33 eV lower was passed over, for its poorer product or its other stages."]}}, {"equation": "Ru(tmm)(CO)₃ → Ru(tmm)(CO)₂* + CO", "r²SCAN+rVV10": {"reaction_energy_with_the_by_product_in_the_gas_eV": 0.8}}, {"equation": "Ru(tmm)(CO)₃ → RuC₇H₆O₃*, with new covalent bonds"}]}}, "inhibitor_on_the_clean_surfaces": {"Ru(0001)": {"cell": "1.01 nm², 64 atoms before the gas, 3×3 k-points and 510 eV", "whole_molecule": {"held_by": "2 bonds between its S and the face's Ru", "shortest_distances_Å": {"its S to the face's Ru": 2.3}, "bader_charge_of_the_bound_molecule_e": -0.01, "binding_energy_eV": {"r²SCAN+rVV10": -2.08, "rev-vdW-DF2": -1.77, "optB88-vdW": -1.71, "spread": "0.37 eV (18%)"}, "vibrations": "calculated", "desorption": {"log10_prefactor_per_second_at_250_C": 18.3, "log10_rate_constant_per_second": {"r²SCAN+rVV10": [-5.8, -1.2, 1.9], "rev-vdW-DF2": [-2.1, 1.8, 4.5], "optB88-vdW": [-1.4, 2.4, 4.9], "spread": [4.4, 3.6, 3.0]}}}, "fastest_reaction_by_r²SCAN+rVV10_at_250_C": {"equation": "BuSH → SBu* + H*, by S–H scission", "sort": "scission of its S–H bond", "lengths_at_its_top_Å": {"S–H, parting": 1.4}, "bader_charge_of_the_gas's_atoms_at_its_end_e": -0.54, "reaction_energy_eV": {"r²SCAN+rVV10": -3.55, "rev-vdW-DF2": -3.14, "optB88-vdW": -3.02, "spread": "0.53 eV (15%)"}, "vibrations": "calculated", "log10_prefactor_per_second_at_250_C": 12.3}, "other_reactions": [{"equation": "BuSH → C₄H₉S* + H*, by C–H scission", "doubts": ["Some of these results are doubtful; see the notes after them."], "r²SCAN+rVV10": {"reaction_energy_eV": -2.51}, "notes_on_the_results": {"doubts": ["Its reaction energy is that of a lower form of the product, to which no way was calculated."]}}]}, "Si₂N₂O": {"cell": "1.18 nm², 115 atoms before the gas, 1×1 k-points and 540 eV", "whole_molecule": {"held_by": "1 hydrogen bond between its H and the face's N and 1 hydrogen bond between its S and the face's H", "shortest_distances_Å": {"its H to the face's N": 2.04, "its S to the face's H": 2.65}, "bader_charge_of_the_bound_molecule_e": -0.01, "binding_energy_eV": {"r²SCAN+rVV10": -0.73, "rev-vdW-DF2": -0.67, "optB88-vdW": -0.85, "HSE06-D3(BJ)": -0.8, "ωB97M-V": -0.73, "spread": "0.18 eV (25%)"}, "vibrations": "calculated", "desorption": {"log10_prefactor_per_second_at_250_C": 17.1, "log10_rate_constant_per_second": {"r²SCAN+rVV10": [9.5, 11.0, 12.0], "rev-vdW-DF2": [10.3, 11.6, 12.4], "optB88-vdW": [8.1, 9.8, 11.0], "HSE06-D3(BJ)": [8.7, 10.3, 11.4], "ωB97M-V": [9.6, 11.1, 12.0], "spread": [2.2, 1.8, 1.4]}}}, "fastest_reaction_by_r²SCAN+rVV10_at_250_C": {"equation": "NH₂* + BuSH → SBu* + NH₃", "sort": "condensation of its S–H with the face's N–H group", "lengths_at_its_top_Å": {"S–H, parting": 2.72, "H–N, forming": 1.01, "Si–S, forming": 2.16}, "desorption_barrier_of_the_by_product_eV": "The products lie under 0.1 eV higher apart than where the path ended, which may be a strained state.", "vibrations": "calculated", "log10_prefactor_per_second_at_250_C": 11.5}, "other_reactions": [{"equation": "BuSH → SBu* + H*, by S–H scission, opening one of the face's Si–N bonds", "r²SCAN+rVV10": {"reaction_energy_eV": -0.88}}, {"equation": "OH* + BuSH → SBu* + H₂O"}]}}, "inhibitor_layers": {"Ru(0001)": {"form": "a layer of C₄H₉S from BuSH, held by S–Ru bonds (BuSH → C₄H₉S* + ½ H₂)", "molecules_in_the_cell": 9, "molecules_per_nm2": 5.7, "height_Å": 7.7, "bonds_to_the_face": {"S–Ru": {"for_each_molecule": 2.8, "mean_Å": 2.37}}, "share_of_the_face_hidden_from_above": 0.99, "widest_opening_from_above_Å": 0.2, "widest_opening_with_one_missing_Å": 2.3, "energy_of_adding_the_first_eV": {"r²SCAN+rVV10": -2.93, "rev-vdW-DF2": -2.64, "optB88-vdW": -2.6, "spread": "0.33 eV (11%)"}, "loss_by_heat": {"equation": "C₄H₉S* → C₄H₉* + S*", "doubts": ["Some of these results are doubtful; see the notes after them."], "reaction_energy_eV": {"r²SCAN+rVV10": 0.16, "rev-vdW-DF2": 0.11, "optB88-vdW": 0.09, "spread": "0.07 eV (44%)"}, "vibrations": "calculated and estimated", "log10_rate_of_crossing_its_top_per_molecule_per_second": {"r²SCAN+rVV10": [4.7, 6.3, 7.4], "rev-vdW-DF2": [5.4, 6.8, 7.8], "optB88-vdW": [5.0, 6.5, 7.6], "spread": [0.7, 0.5, 0.4]}, "notes_on_the_results": {"doubts": ["By r²SCAN+rVV10 at 250 °C its product mostly falls back, so its rate of crossing is an upper limit on its decomposing by this path.", "In C₄H₉S* → C₄H₉* + S* nothing was followed to the gas. Its products were reached by no joined path, and may still lie far above their lowest places. So the molecule may decompose nearly as fast as it crosses that top.", "Its reaction energy is that of a lower form of the product, to which no way was calculated.", "The layer is crowded, in that its weakest molecule gains 1.0 eV less than a lone one in r²SCAN+rVV10. Any one molecule's loss can relieve that, so a fast loss may only thin the layer.", "Some states of C₄H₉S* → C₄H₈ + SH* were found at another of the layer's molecules than its first path, so the atoms that are listed for those may be a bystander's."]}}, "loss_by_H₂": {"equation": "C₄H₉S* + H₂ → BuSH + H*", "doubts": ["Some of these results are doubtful; see the notes after them."], "note": "In r²SCAN+rVV10 its top is crossed far faster than this, and the rate is set by the escape of what leaves.", "reaction_energy_with_the_by_product_adsorbed_eV": {"r²SCAN+rVV10": 0.46, "rev-vdW-DF2": 0.58, "optB88-vdW": 0.65, "spread": "0.19 eV (41%)"}, "reaction_energy_with_the_by_product_in_the_gas_eV": {"r²SCAN+rVV10": 1.57, "rev-vdW-DF2": 1.49, "optB88-vdW": 1.74, "spread": "0.25 eV (16%)"}, "vibrations": "calculated", "log10_rate_per_molecule_per_second": {"r²SCAN+rVV10": [-9.5, -5.2, -2.9], "rev-vdW-DF2": [-7.8, -4.5, -2.4], "optB88-vdW": [-10.8, -6.9, -4.3], "spread": [3.0, 2.4, 1.9]}, "notes_on_the_results": {"doubts": ["Another proposed path, which might be lower, came to nothing in DFT.", "A stretch of its way has no located saddle, and a higher one may lie there.", "Its saddle is very loose, or another motion's.", "This is of H₂'s binding. No bound state of the whole molecule was found.", "The layer is crowded, in that its weakest molecule gains 1.0 eV less than a lone one in r²SCAN+rVV10. Any one molecule's loss can relieve that, so a fast loss may only thin the layer."]}}}, "Si₂N₂O": {"form": "a layer of C₄H₉S from BuSH, held by S–Si bonds, in place of some of the face's NH₂ (BuSH + NH₂* → C₄H₉S* + NH₃)", "doubts": ["Some of these results are doubtful; see the notes after them."], "molecules_in_the_cell": 2, "molecules_per_nm2": 1.7, "height_Å": 3.6, "bonds_to_the_face": {"S–Si": {"for_each_molecule": 1.0, "mean_Å": 2.1}}, "share_of_the_face_hidden_from_above": 0.57, "widest_opening_from_above_Å": 5.3, "widest_opening_with_one_missing_Å": 7.0, "face's_protons_left_in_the_cell": {"N–H": 4, "O–H": 4}, "energy_of_adding_the_first_eV": {"r²SCAN+rVV10": -0.38, "rev-vdW-DF2": -0.35, "optB88-vdW": -0.48, "HSE06-D3(BJ)": -0.49, "ωB97M-V": -0.4, "spread": "0.14 eV (37%)"}, "notes_on_the_results": {"doubts": ["By r²SCAN+rVV10 this form wouldn't be taken up in 100 s at 100 Pa and then stay for a second, between 100 and 300 °C, so the layer may not form.", "The layer that we call full hides 57% of the face, not counting the face's own groups, and has an opening 5.3 Å wide. Molecules in another form might fill that."]}}}, "precursor_on_a_full_layer": {"Ru(0001)": {"note": "These take the layer as given, though r²SCAN+rVV10 doesn't show it to stay at 150 or 250 or 350 °C.", "whole_molecule": {"held_by": "no bond or hydrogen bond, going by distances", "shortest_distances_Å": {"its C to an inhibitor's H": 2.79}, "height_of_its_Ru_above_the_undisturbed_layer's_highest_heavy_atom_Å": 3.1, "bader_charge_of_the_bound_molecule_e": -0.01, "binding_energy_eV": {"r²SCAN+rVV10": -0.4, "rev-vdW-DF2": -0.31, "optB88-vdW": -0.5, "spread": "0.19 eV (48%)"}, "vibrations": "estimated", "desorption": {"log10_rate_constant_per_second": {"r²SCAN+rVV10": ["at once", "at once", "at once"], "rev-vdW-DF2": ["at once", "at once", "at once"], "optB88-vdW": [12.9, "at once", "at once"]}}}}, "Si₂N₂O": "It wasn't calculated, since this layer isn't shown to stay at any of these temperatures, by any of the methods."}, "precursor_on_a_layer_with_one_molecule_missing": {"Ru(0001)": {"note": "These take the layer as given, though r²SCAN+rVV10 doesn't show it to stay at 150 or 250 or 350 °C.", "not_searched": ["The products of scission of its Ru–CO bond didn't keep their bonds as DFT relaxed them."], "whole_molecule": {"held_by": "no bond or hydrogen bond, going by distances", "shortest_distances_Å": {"its H to an inhibitor's H": 2.17}, "height_of_its_Ru_above_the_undisturbed_layer's_highest_heavy_atom_Å": 2.1, "bader_charge_of_the_bound_molecule_e": -0.01, "binding_energy_eV": {"r²SCAN+rVV10": -0.52, "rev-vdW-DF2": -0.46, "optB88-vdW": -0.69, "spread": "0.23 eV (44%)"}, "vibrations": "estimated", "desorption": {"log10_rate_constant_per_second": {"r²SCAN+rVV10": [12.7, "at once", "at once"], "rev-vdW-DF2": ["at once", "at once", "at once"], "optB88-vdW": [10.6, 12.0, 12.8]}}}, "fastest_reaction_by_r²SCAN+rVV10_at_250_C": {"equation": "Ru(tmm)(CO)₃ → C₇H₅O₃Ru* + H*, by C–H scission", "doubts": ["Some of these results are doubtful; see the notes after them."], "sort": "scission of one of its C–H bonds", "lengths_at_its_top_Å": {"C–H, parting": 1.51}, "reaction_energy_eV": {"r²SCAN+rVV10": -0.26, "rev-vdW-DF2": 0.15, "optB88-vdW": -0.02, "spread": "0.41 eV (158%)"}, "vibrations": "estimated", "log10_prefactor_per_second_at_250_C": 11.2, "notes_on_the_results": {"doubts": ["By r²SCAN+rVV10 at 250 °C its H could return within a second, so its rate holds only if that H is carried off.", "Its saddle wasn't followed down to the reactants and the products."]}}, "other_reactions": [{"doubts": ["Some of these results are doubtful; see the notes after them."], "r²SCAN+rVV10": {"reaction_energy_with_the_by_product_in_the_gas_eV": 0.19}, "notes_on_the_results": {"doubts": ["Its top is a constrained structure, and no saddle.", "Its top is a structure with its bonds held at the far end of the learned potential's path, which was still rising there.", "The path was still rising at its top, so the true one may be higher, unless that rise was only the springs' strain.", "In the learned potential its products didn't keep the equation's bonds while they lay together on the surface, so only their energy apart is given.", "Other bonds changed too, or an inhibitor was pushed up, and the energies include that."]}}]}, "Si₂N₂O": "It wasn't calculated, since this layer isn't shown to stay at any of these temperatures, by any of the methods."}, "comparison": {"about": "These are calculated steps on ideal slabs, and no forecast of whether or where a film grows, even where the methods agree. A rule that we built on such steps called 22 of 50 published cases of selective deposition rightly (44%), where always saying “no selectivity” gets 25. What follows comes from the same states as the rates above. The precursor's uptake is how often an empty site gains it for at least a second. Where the bound molecule stays that long, every collision is assumed to count, less any that a calculated saddle before that state turns back. Otherwise it's the collisions times the chance of its likeliest reaction that leaves its central atom there. It has a range where a product can fall back or carry that atom off, or where the whole molecule, if it ignored its neighbours, would fill most sites but leaves within a second, as the further step that uses that state up takes a second or no time. Where r²SCAN+rVV10 has a by-product leave within that second, its calculated exit is the further step, and gives no range. By our own criterion the inhibitor stays where a lone molecule takes the layer's form within 100 s at 100 Pa, and then can't return to the gas within a second. A form that loses an H to a metal, or an acidic one to a bare metallic nitride's N or a metal's adsorbed O (whose hop to the metal is assumed), stays instead unless it's over 0.2 eV uphill in free energy, with that H adsorbed or gone as H₂ at 0.1 Pa, and always where we lack the H's energy. The layer is then taken to be complete, unless heat removes one of its molecules, or takes one over the top of a scission on a metal (other than a β hydrogen's), within a second, which may only thin it, and the precursor then has no rate. Nor has it where a form that wouldn't last crosses such a top, or loses one of two fragments other than H, sooner than it returns to the gas. Otherwise, where no form stays the surface is taken to be clean, though a few molecules may still break there, and where only another form does, whose layer wasn't calculated, the precursor has no rate. A layer is full by our own cut-off on what a further molecule gains, and a missing molecule's site is as it was before the inhibitor came. Further bonds, cross-links and reactions of a molecule's leftover ligands are left out, and only a few sorts of loss were searched. A form that has given off a by-product is assumed not to return, though on a hydroxylated oxide it might, by taking a neighbouring OH's proton.", "the_inhibitor's_fate": {"Ru(0001)": {"r²SCAN+rVV10": ["thins or decomposes", "thins or decomposes", "thins or decomposes"], "rev-vdW-DF2": ["thins or decomposes", "thins or decomposes", "thins or decomposes"], "optB88-vdW": ["thins or decomposes", "thins or decomposes", "thins or decomposes"]}, "Si₂N₂O": {"r²SCAN+rVV10": ["reacts too slowly to stay", "reacts too slowly to stay", "reacts too slowly to stay"], "rev-vdW-DF2": ["reacts too slowly to stay", "reacts too slowly to stay", "reacts too slowly to stay"], "optB88-vdW": ["reacts too slowly to stay", "reacts too slowly to stay", "reacts too slowly to stay"], "HSE06-D3(BJ)": ["reacts too slowly to stay", "reacts too slowly to stay", "reacts too slowly to stay"], "ωB97M-V": ["reacts too slowly to stay", "reacts too slowly to stay", "reacts too slowly to stay"]}}, "log10_of_the_precursor's_uptake_on_Ru(0001)_over_that_on_Si₂N₂O": {"without the inhibitor": {"r²SCAN+rVV10": [9.1, "8.3 to 9.8", "7.7 to 11.1"], "rev-vdW-DF2": [10.6, "9.3 to 11.8", "8.5 to 12.8"], "optB88-vdW": [7.0, "6.5 to 8.7", "6.2 to 10.1"], "spread": [3.6, 3.1, 2.7]}}, "at_250_C": {"the inhibitor": "By r²SCAN+rVV10, on Ru(0001) the inhibitor thins or decomposes, and on Si₂N₂O it reacts too slowly to stay. On Ru(0001) heat breaks up a better-held molecule of the layer in very roughly 10^-6 s (C₄H₉S* → C₄H₉* + S*, +0.2 eV), though its fragments may rejoin. What that leaves can differ from the calculated gap.", "without the inhibitor": "By r²SCAN+rVV10, on Ru(0001) the precursor binds by 4.2 eV and stays, and is assumed to be taken up at every collision, which is an upper limit, as any barrier on its way in is left out. On Ru(0001) its bound state already has a bond far longer than in the gas, and so is partly reacted. On Si₂N₂O the precursor is taken up by reacting (O–H* + Ru(tmm)(CO)₃ → O–Ru(CO)₃(tmm·H)*), at about 10^-6 s⁻¹, or at about 10^-4 s⁻¹ if that product, which can fall back, is used up at once. Its calculated uptake is at least tenfold faster on Ru(0001) by all 3 methods."}}, "run_times": {"about": "Measured hours of all the calculations that this pair draws on, most of which other records share. A card is a GPU.", "programs": ["dft", "dft", "PET-MAD-S 1.6.0", "dft-python", "simple-dftd3 1.7"], "r²SCAN+rVV10": {"core_hours": 2213.94}, "rev-vdW-DF2": {"core_hours": 312.0}, "optB88-vdW": {"core_hours": 313.32}, "HSE06-D3(BJ)": {"core_hours": 63.08}, "ωB97M-V": {"core_hours": 227.61, "card_hours": 0.01}, "searches, and other runs": {"core_hours": 1048.51, "card_hours": 0.44}}}